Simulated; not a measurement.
{"material": "amorphous Fe₆₉B₁₈Al₈Hf₅", "nominal_atomic_percent": {"Al": 8.0, "B": 18.0, "Fe": 69.0, "Hf": 5.0}, "how_its_cells_were_made": "The learned potential PET-OMat-S 1.0 cooled 4 melts of about 100 atoms (starting temperature 2500 to 2900 K) at 68 to 79 K/ps, with its pressure corrected to DFT's, to 45% of their starting temperature, and then to 300 K in a few ps. VASP, in r²SCAN at one k-point, with collinear spin from a ferromagnetic start, then relaxed each glass's atoms and volume at 0 K. So fast a quench leaves more disorder than a real glass has, and the composition may really crystallise or unmix.", "cell": "Number 4 of 4. One cell's values scatter about the glass's.", "atoms_in_the_cell": {"Al": 8, "B": 18, "Fe": 69, "Hf": 5}, "structure": {"method": "A learned potential's quench, relaxed in r²SCAN by VASP.", "cubic_cell_side_angstrom": 10.405, "positions_angstrom": {"Al": [[5.48, 1.84, 1.03], [3.87, 7.35, 7.23], [7.92, 1.38, 4.41], [6.06, 7.69, 5.47], [1.14, 9.65, 4.75], [6.26, 8.84, 0.73], [1.15, 0.27, 7.36], [3.43, 5.21, 3.41]], "B": [[0.92, 8.61, 8.34], [9.76, 9.68, 1.33], [7.95, 3.9, 9.08], [0.79, 2.83, 10.15], [8.12, 7.4, 8.84], [5.03, 9.74, 4.87], [8.2, 0.55, 8.23], [4.48, 1.0, 5.3], [3.53, 8.61, 2.65], [10.04, 3.56, 5.02], [10.26, 8.65, 6.87], [0.72, 5.77, 9.8], [3.69, 1.45, 2.42], [3.68, 6.32, 0.04], [5.73, 2.34, 7.44], [4.86, 9.3, 7.95], [9.19, 6.52, 1.72], [6.13, 5.46, 1.67]], "Fe": [[8.2, 5.53, 7.94], [4.53, 5.42, 5.83], [6.2, 6.92, 7.83], [10.04, 1.46, 8.9], [9.94, 2.83, 2.94], [7.77, 2.08, 1.99], [8.3, 7.73, 6.64], [9.16, 10.33, 6.27], [2.86, 9.39, 8.66], [8.09, 4.7, 2.01], [10.29, 7.46, 5.19], [10.16, 6.92, 8.29], [4.34, 5.41, 8.74], [5.1, 0.11, 9.64], [4.59, 6.99, 1.82], [1.75, 8.02, 6.59], [7.74, 9.97, 2.27], [8.26, 6.6, 4.27], [2.35, 4.33, 9.92], [5.96, 2.98, 5.38], [8.97, 2.96, 0.16], [1.66, 1.43, 3.24], [6.55, 3.95, 0.22], [4.53, 2.91, 9.29], [3.53, 9.66, 6.25], [6.48, 6.42, 10.19], [0.44, 7.39, 0.85], [2.1, 2.49, 8.42], [10.16, 4.13, 8.75], [4.36, 10.08, 1.55], [6.93, 9.11, 8.82], [0.1, 1.33, 1.13], [5.9, 5.83, 3.74], [6.9, 1.89, 9.15], [8.36, 0.32, 0.02], [0.65, 9.64, 10.07], [1.84, 7.57, 3.15], [7.91, 9.13, 4.51], [7.3, 7.15, 2.15], [0.61, 2.9, 6.8], [3.88, 3.26, 6.68], [5.67, 8.75, 3.23], [2.84, 8.41, 0.67], [5.68, 0.92, 3.48], [2.1, 6.21, 5.2], [7.05, 5.35, 5.9], [8.14, 3.95, 4.29], [2.16, 5.9, 1.33], [5.97, 3.6, 2.86], [3.79, 7.77, 4.58], [4.64, 7.94, 9.55], [9.28, 9.28, 8.5], [9.7, 8.21, 2.86], [1.71, 3.64, 4.73], [4.02, 1.05, 7.71], [9.77, 0.26, 3.19], [9.77, 5.28, 6.08], [8.91, 5.76, 10.2], [2.45, 1.46, 5.6], [0.17, 4.5, 0.95], [4.35, 4.5, 1.02], [3.38, 10.3, 3.78], [1.4, 9.67, 2.09], [3.93, 2.69, 4.02], [8.64, 8.2, 0.31], [6.14, 4.25, 7.91], [10.36, 1.54, 5.09], [2.07, 3.43, 2.04], [2.17, 7.09, 9.2]], "Hf": [[0.23, 5.41, 3.38], [1.88, 5.17, 7.44], [2.68, 1.15, 0.16], [6.44, 0.16, 6.61], [8.31, 2.81, 6.89]]}}, "density": {"method": "The volume that VASP's r²SCAN gave after the learned potential's quench.", "known_error": "Against 31 measured amorphous metals it was 3% high on average, and its root-mean-square error in a change was 9%.", "g_per_cm3": 7.6}}